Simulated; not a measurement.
{"formula": "Ge3SiTe4", "space_group": "Pmn2_1", "property": "Seebeck coefficient against doping and temperature", "of": {"carriers": "holes"}, "method": {"name": "Boltzmann equation at a constant relaxation time, on HSE06's bands with spin–orbit coupling, as our own script fitted them to its levels and r²SCAN's", "program": "The DFT code and BoltzTraP2 26.3.1", "known_error": "In our tests on five undoped semimetals at 300 K, it had the wrong sign in two, and missed the measured coefficients by 8 to 79 μV/K, while it gave another, Fe₂VAl, a false gap of about 1 eV. In later tests with the DFT code on ScAs and WSi₂, whose bands overlap by over 1 eV, it had the right signs, and missed their small coefficients by up to 7 μV/K. In our tests on 16 doped crystals with gaps under 1 eV in r²SCAN, it missed 66 measured coefficients by 20 μV/K in the median, and nine in ten by under 70."}, "notes": ["BoltzTraP2 interpolated the bands from 688 k-points that symmetry leaves distinct, and misses further points near the edges by about 24 meV.", "The undoped values hang on the gap, and the coefficient above all on the assumption that electrons and holes have the same relaxation time. At 300 K they hold only for a perfect crystal, since a real one's defects can outnumber so few carriers.", "Each mass is that of one parabolic band with as many holes and the same conductivity or Seebeck coefficient. Those are of the holes alone, and count the undoped crystal's own among them.", "While one sign of carrier conducts, the coefficient depends on how the relaxation time changes with energy, and not on its length. The second set of values has scattering in proportion to the density of states, which in doped crystals missed measurements by more, nearly always falling short, and sometimes had the wrong sign.", "Doping only moves the Fermi level in the static crystal's bands, which is crude at 10²¹ per cm³. Phonon drag and polarons are left out, and whether the crystal can be so doped or so heated isn't calculated.", "The remaining notes are on the crystal's structure and ground state.", "The ground state's two gaps alone don't show whether spin–orbit coupling has inverted the bands."], "caution": "Some of these results are doubtful; see the notes after them.", "structure": {"cell": {"a": 11.828, "b": 5.929, "c": 5.978}, "sites": [["Ge", "2a", 0, 0.233, 0], ["Ge", "4b", 0.25, 0.2628, 0.4998], ["Si", "2a", 0, 0.7764, 0.4968], ["Te", "2a", 0, 0.244, 0.5379], ["Te", "2a", 0, 0.7507, 0.0476], ["Te", "4b", 0.2465, 0.7504, 0.5385]], "relaxed_in": "r²SCAN+rVV10", "starting_structure": "a calculated one from the Alexandria database"}, "values": {"seebeck_coefficient_microvolt_per_K": null}, "ground_state": {"method": "r²SCAN+rVV10", "program": "dft", "energy_above_hull_meV_per_atom": 110, "magnetic_order": "none"}, "notes_on_the_results": {"notes": ["The interpolation misses further points near the edges by about 24 meV, which is more than our check allows. So the figures are only a guide, and aren't counted as this crystal's values.", "The bands are r²SCAN's, corrected by a fit to HSE06's own levels at 47 k-points. Near the edges the fit misses a point that is left out of it by about 9 meV, on average.", "The bands have a gap of 0.39 eV, against a gap of 0.14 eV in r²SCAN with spin–orbit coupling. HSE06 was made self-consistent on a thin k-mesh, which can widen a narrow gap by about 0.05 eV.", "Within 0.3 eV of their top, the valence bands have maxima at a point near k = (0.28, 0.37, 0) (4 valleys, in one spin–orbit branch), at a point near k = (0, 0.5, 0.45) (2 valleys, 0.10 eV lower), at a point near k = (0.28, 0.37, 0) (4 valleys, in one spin–orbit branch, 0.12 eV lower) and at a point near k = (0.31, 0, 0.32) (4 valleys, in one spin–orbit branch, 0.28 eV lower). Here k is in the reciprocal axes of the conventional cell. Valleys with a barrier of under 15 meV between them count as one. Where the coupling parts the spins, a valley that is named for a point may lie beside it.", "The undoped crystal's own electrons and holes change the coefficient by 10 μV/K or more up to 10¹⁸ per cm³ at 600 K and up to 10¹⁹ at 900 K, and the second set's often at heavier doping and lower temperature too. Those values hang on the gap, and on giving electrons and holes the same relaxation time.", "The values without an axis are for grains of all orientations side by side. It can conduct under 5% as well along c as it does at best, so the coefficient there is of little use, and a few carriers of the other sign can set it.", "The highest power factor is sought among the dopings of 10¹⁷ to 10²¹ per cm³ that give the coefficient the carriers' own sign, and leave the Fermi level within 0.5 eV of the gap. At 300 and 600 K its coefficient is under 100 μV/K in size, so the carriers' own conduction of heat would leave a poor thermoelectric.", "The remaining notes are on the crystal's structure and ground state.", "In r²SCAN+rVV10, a gap as narrow as this crystal's is often half the real one, or less."]}, "run_times": {"this_property": ["r²SCAN single point, 2 runs (16 atoms): 18 s (24 k-points) and 45 s (100 k-points) on 4 vCPUs (AMD EPYC).", "r²SCAN single point with band energies, 4 runs (16 atoms, 64 k-points): from 16 s (bands at 21 k-points) to 41 s (bands at 96 k-points) on 16 vCPUs (AMD EPYC), summing to 99 s.", "r²SCAN single point with band energies, 2 runs (16 atoms, 64 k-points, bands at 7 k-points): 36 to 37 s each on 4 vCPUs (AMD EPYC).", "r²SCAN+SOC single point with band energies, 14 runs (16 atoms, 48 k-points): from 37 s (bands at 34 k-points) to 2.7 min (bands at 66 k-points) on 16 vCPUs, summing to 27 min.", "Gaussian-process model of a hybrid's correction to the bands, 4 runs: 6 to 9 s each on 4 vCPUs (AMD EPYC), summing to 30 s.", "HSE06+SOC single point with band energies, 6 runs (16 atoms, 8 k-points, light settings): from 2.7 min (bands at 6 k-points) to 6.8 min (bands at 9 k-points) on 32 vCPUs (Intel Xeon), summing to 26 min.", "BoltzTraP2, band interpolation and Boltzmann transport (16 atoms, 46 bands, 688 irreducible k-points): 19 s on 4 vCPUs (AMD EPYC).", "BoltzTraP2, band interpolation and search for valleys (16 atoms, 46 bands, 688 irreducible k-points): 15 s on 4 vCPUs (AMD EPYC).", "Together these used 22 vCPU-hours."]}}